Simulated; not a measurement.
{"formula": "Sr3Fe2IrO9", "space_group": "C2/m", "property": "magnetic ground state among collinear orders", "method": {"name": "r²SCAN+U (U = 2.5 eV on Fe)", "program": "dft", "known_error": "On oxides and halides with a U in our tests, it told rightly whether a magnet has a net moment or is an antiferromagnet in 158 of 184, missed measured ordered moments by 0.3 μB on average, and gave an order to 10 of 11 that really have none. Its competing phases and elements may have used any of our builds. Put on one zero, their energies agreed within 0.13 meV per atom in nine of ten, but about one magnetic run in fifty ended in another state."}, "notes": ["The moments are spins alone, and a site's is that within a sphere whose radius is about 0.4 of its atom's shortest bond. That holds only a third to three quarters of a 4d or 5d ion's spin.", "A label such as Fe1 counts that element's sites, in the structure's order.", "The values with spin–orbit coupling rest on a further run, with no atom moved and the spins started along c. All the others leave it out.", "The ground state's band edges weren't searched for again with spin–orbit coupling, so its gap with that may be too wide. The ground state's two gaps alone don't show whether spin–orbit coupling has inverted the bands.", "The magnetic orders were compared without spin–orbit coupling, which is strong on Ir, and can change which is lowest."], "caution": "Some of these results are doubtful; see the notes after them.", "values": {"magnetic_order": "antiferromagnetic", "kind_of_order_is_decided_in_this_method": true, "net_moment_μB_per_formula_unit": 0.0, "site_moments_μB": {"Fe1": [3.89, -3.89], "Fe2": [3.89, -3.89], "Fe3": [3.81, -3.81], "Ir": [1.11, -1.11], "O1": [0.09, -0.09], "O2": [0.08, -0.08], "O3": [0.09, -0.09], "O4": [0.16, -0.16], "O5": [0.14, -0.14], "O6": [0.24, -0.24], "O7": [0.23, -0.23], "O8": [0.23, -0.23]}, "with_spin_orbit": {"sizes_of_spin_moments_μB": {"Fe": 3.85, "Ir": 1.05, "O": {"from": 0.08, "to": 0.23}}}, "without_it_on_the_same_k_points": {"sizes_of_spin_moments_μB": {"Fe": 3.85, "Ir": 1.11, "O": {"from": 0.08, "to": 0.24}}}, "list_of_orders": [{"order": "the ground state's order (spins opposed in all of the Fe1–Fe3 pairs at 3.87 Å, none of the Fe2–Ir pairs at 3.89 Å, all of the Fe1–Fe3 pairs at 3.90 Å, all of the Fe3–Ir pairs at 3.92 Å and all of the Fe1–Fe2 pairs at 3.97 Å)", "energy_meV_per_magnetic_atom": -63}, {"order": "spins opposed in none of the Fe1–Fe3 pairs at 3.87 Å, all of the Fe2–Ir pairs at 3.89 Å, all of the Fe1–Fe3 pairs at 3.90 Å, half of the Fe3–Ir pairs at 3.92 Å and all of the Fe1–Fe2 pairs at 3.97 Å", "energy_meV_per_magnetic_atom": -49}, {"order": "spins opposed in all of the Fe1–Fe3 pairs at 3.87 Å, half of the Fe2–Ir pairs at 3.89 Å, all of the Fe1–Fe3 pairs at 3.90 Å, half of the Fe3–Ir pairs at 3.92 Å and all of the Fe1–Fe2 pairs at 3.97 Å", "energy_meV_per_magnetic_atom": -44}, {"order": "spins opposed in all of the Fe1–Fe3 pairs at 3.87 Å, all of the Fe2–Ir pairs at 3.89 Å, all of the Fe1–Fe3 pairs at 3.90 Å, all of the Fe3–Ir pairs at 3.92 Å and all of the Fe1–Fe2 pairs at 3.97 Å", "energy_meV_per_magnetic_atom": -24}, {"order": "parallel spins", "energy_meV_per_magnetic_atom": 0}, {"order": "Fe opposed to Ir (spins opposed in none of the Fe1–Fe3 pairs at 3.87 Å, all of the Fe2–Ir pairs at 3.89 Å, none of the Fe1–Fe3 pairs at 3.90 Å, all of the Fe3–Ir pairs at 3.92 Å and none of the Fe1–Fe2 pairs at 3.97 Å)", "energy_meV_per_magnetic_atom": 16.9}]}, "structure": {"cell": {"a": 17.503, "b": 7.949, "c": 5.532, "beta": 108.12}, "sites": [["Sr", "4g", 0, 0.2383, 0], ["Sr", "8j", 0.1602, 0.2441, 0.6584], ["Fe", "2c", 0, 0, 0.5], ["Fe", "2d", 0, 0.5, 0.5], ["Fe", "4i", 0.1636, 0, 0.1606], ["Ir", "4i", 0.3314, 0, 0.8341], ["O", "4h", 0, 0.256, 0.5], ["O", "4i", 0.077, 0, 0.301], ["O", "4i", 0.0944, 0, 0.8212], ["O", "4i", 0.239, 0, 0.5379], ["O", "4i", 0.2667, 0, 0.0593], ["O", "4i", 0.4017, 0, 0.6262], ["O", "4i", 0.4258, 0, 0.1327], ["O", "8j", 0.1694, 0.2573, 0.1686]], "relaxed_in": "r²SCAN+U (U = 2.5 eV on Fe)", "starting_structure": "a guess, made by putting other elements into another crystal's structure, and relaxing or resizing it with learned potentials"}, "ground_state": {"method": "r²SCAN+U", "program": "dft", "energy_above_hull_meV_per_atom": 0}, "notes_on_the_results": {"notes": ["By their coarse meshes of k-points, the list's energies can be several meV off.", "Spins are opposed in all of the Fe1–Fe3 pairs at 3.88 Å and in all of the Fe3–Ir pairs at 3.90 Å. The pairs that O bridges at over 140° are Fe–O–Fe at 3.88 Å (166 to 171°) and 3.97 Å (180°), all opposed; and Fe–O–Ir at 3.90 to 3.98 Å (157 to 177°), 1/3 opposed.", "This is the lowest state found from 45 collinear starts. The list's distances and energies, per Fe or Ir atom, are from rougher runs with fewer k-points, on the structure relaxed from parallel spins. With the two compared states relaxed and with the full k-points, this state lies 102 meV per Fe or Ir atom below parallel spins. The list leaves out further states, from −42 up.", "The electrons with a U may settle in several states, and this is the lowest that a search found in this cell.", "The crystal has moments on Ir, which has no U, and in our tests on such compounds the gap in r²SCAN+U was typically a third of HSE06's."]}}